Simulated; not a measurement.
{"pair": "Kr–Mo", "atomic_numbers": [36, 42], "series": ["Short-range repulsion between Kr and another atom", "Short-range repulsion between Mo and another atom"], "about": "The energy of two neutral atoms as they're pushed together, over that of the separate atoms in the same method. It sets how an ion scatters and slows in plasma etching, sputtering and implantation. Each value is that of the lowest electronic state found with the nuclei at rest. A real collision can be too fast to stay in that state, and can eject electrons, and in a solid the neighbours change the last few eV.", "method": "All-electron calculations in PySCF, spin-unrestricted, with scalar relativity (spin-free X2C), Gaussian nuclei, density fitting and no spin–orbit coupling. The basis is Dyall's uncontracted all-electron triple-zeta one, to which we added even-tempered diffuse functions, and d and f functions in its gaps. It has no counterpoise correction. Of the functionals, r²SCAN is the main one, and only ωB97M-V has a term for dispersion.", "search": "At each distance r²SCAN searched the spins and the numbers of filled σ, π, δ and φ orbitals, in the like double-zeta basis, with real orbitals and the symmetry C2v. It moved one electron at a time, tried the neighbouring distances' configurations and orbitals, and tried opposite spins on the two atoms. The other methods ranked up to twelve of its configurations within 2 eV of its lowest, in that basis. Its own lowest few and each of theirs were then run in the triple-zeta basis, where each method gives its lowest. They all start from r²SCAN's orbitals, so they can miss a state that it puts higher or lacks, as where Hartree–Fock would part the two spins further, or slide into another of the same symmetry. No solution's stability was tested, so one may be a saddle point, and too high. For each free atom, up to eight within 2 eV were run in every method. A d-block atom was also run from every high-spin filling of its s and d orbitals, and of their hybrids. Under about 100 eV, Hartree–Fock then made a like search of its own for the pair, and gives the lower of its two results. MP2 and CCSD(T) weren't run on that search's states.", "correlated_methods": "CCSD(T) is unrestricted MP2 in the triple-zeta basis, plus the difference between CCSD(T) and MP2 in the double-zeta one, without its highest empty orbitals. For the pair it's the lowest over the configurations that are lowest in r²SCAN, ωB97M-V or MP2. A run with an amplitude over 0.6 has broken down, and isn't counted, for the pair or for an atom. CCSD(T) also needs the same Hartree–Fock determinant in both bases. So under 100 eV it isn't given where a jump in the difference between their MP2 correlation energies suggests otherwise, as at about 0.2% of points. MP2 and CCSD(T) correlate the outer 32 of the 78 electrons, and are given only at distances where a gap still lies between those and the rest. In MP2 tests of four heavy pairs that freeze shallow shells, that raised the repulsion by up to 4% at 20 to 110 eV, and by up to 16% at a few eV.", "formulas": "ZBL, Kr–C and Molière aren't calculations of this pair. They're the general screened Coulomb formulas that simulators of sputtering and implantation use, with the last two on Firsov's screening length, as in SDTrimSP's manual (Mutzke et al., report IPP 2019-02).", "numerical_checks": "A sample of 89 pairs was searched again, about twice as widely. Atoms with open d shells are the hardest to search, and there is one such atom in 39 of those pairs, and two in 14. Of the sample's 1845 distances, the second search was over 0.05 eV lower at 5 (at worst by 0.08 eV, for Mg–La at 2.2 Å, or 4% of its energy of 2.11 eV), and the first at 4 (at worst by 0.12 eV, for Br–Zr at 2 Å, or 7.1% of its energy of -1.67 eV). At 24 test geometries of 12 pairs, a much finer grid, exact integrals on the same density, and dropping fewer nearly dependent functions each moved r²SCAN's repulsion by at most 0.004 eV, and at most 0.7%.", "lab_check": "This sort of pair hasn't been checked against measurements, which we have only for pairs of noble gases. Pairs of noble gases missed our check against 26 curves of 14 pairs, which were fitted to the scattering of fast beams between 1954 and 1974, and mostly come from one review (Leonas, Sov. Phys. Usp. 15, 266 (1973)). At the middles of those curves, from 0.4 to 78 eV, r²SCAN's closest approach is off by a mean 5.4% (the mark was 5%, the signed mean is +3.7% and the worst 13%), CCSD(T)'s by 5.4% and the ZBL formula's by 9.7%. In its changes between pairs, of a mean 0.61 Å, r²SCAN is off by 21% (the mark was a third), with the right sign in 219 of the 222 over 0.1 Å.", "doubts": ["Some of these results are doubtful; see the notes after them."], "free_atoms_in_r²SCAN": {"Kr": {"spin": 0, "highest_filled_level_eV": -9.65}, "Mo": {"spin": 6, "highest_filled_level_eV": -4.82}}, "energies_eV": [{"distance_Å": 0.3, "r²SCAN": 9430.2, "LDA": 9405.6, "PBE0": 9425.1, "ωB97M-V": 9430.3, "Hartree–Fock": 9446.7, "ZBL": 9510.5, "Kr–C": 9183.7, "Molière": 9674.7}, {"distance_Å": 0.35, "r²SCAN": 6290.6, "LDA": 6270.7, "PBE0": 6285.8, "ωB97M-V": 6290.0, "Hartree–Fock": 6300.7, "ZBL": 6388.8, "Kr–C": 6174.2, "Molière": 6794.3}, {"distance_Å": 0.4, "r²SCAN": 4411.4, "LDA": 4394.9, "PBE0": 4407.7, "ωB97M-V": 4411.1, "Hartree–Fock": 4420.8, "ZBL": 4441.0, "Kr–C": 4284.5, "Molière": 4922.4}, {"distance_Å": 0.45, "r²SCAN": 3211.2, "LDA": 3197.0, "PBE0": 3209.3, "ωB97M-V": 3211.8, "Hartree–Fock": 3225.9, "MP2": 3215.4, "CCSD(T)": 3217.8, "ZBL": 3172.7, "Kr–C": 3050.1, "Molière": 3646.6}, {"distance_Å": 0.5, "r²SCAN": 2297.0, "LDA": 2286.5, "PBE0": 2295.2, "ωB97M-V": 2297.1, "Hartree–Fock": 2304.1, "MP2": 2298.2, "CCSD(T)": 2299.5, "ZBL": 2317.8, "Kr–C": 2217.8, "Molière": 2746.1}, {"distance_Å": 0.6, "r²SCAN": 1243.4, "LDA": 1235.5, "PBE0": 1242.4, "ωB97M-V": 1243.5, "Hartree–Fock": 1249.2, "MP2": 1242.8, "CCSD(T)": 1244.1, "ZBL": 1303.2, "Kr–C": 1234.0, "Molière": 1612.2}, {"distance_Å": 0.7, "r²SCAN": 737.7, "LDA": 731.3, "PBE0": 737.1, "ωB97M-V": 737.9, "Hartree–Fock": 743.4, "MP2": 737.0, "CCSD(T)": 738.3, "ZBL": 772.2, "Kr–C": 723.7, "Molière": 977.1}, {"distance_Å": 0.8, "r²SCAN": 464.8, "LDA": 459.3, "PBE0": 464.4, "ωB97M-V": 465.0, "Hartree–Fock": 470.8, "MP2": 464.2, "CCSD(T)": 465.6, "ZBL": 475.7, "Kr–C": 441.2, "Molière": 605.4}, {"distance_Å": 0.9, "r²SCAN": 300.5, "LDA": 295.4, "PBE0": 300.0, "ωB97M-V": 300.6, "Hartree–Fock": 306.4, "MP2": 299.8, "CCSD(T)": 301.2, "ZBL": 302.1, "Kr–C": 276.9, "Molière": 381.2}, {"distance_Å": 1.0, "r²SCAN": 195.9, "LDA": 191.4, "PBE0": 195.6, "ωB97M-V": 196.1, "Hartree–Fock": 202.4, "MP2": 195.1, "CCSD(T)": 196.5, "ZBL": 196.8, "Kr–C": 177.6, "Molière": 243.0}, {"distance_Å": 1.1, "r²SCAN": 129.4, "LDA": 125.3, "PBE0": 129.0, "ωB97M-V": 129.5, "Hartree–Fock": 135.7, "MP2": 128.1, "CCSD(T)": 129.8, "ZBL": 130.9, "Kr–C": 115.8, "Molière": 156.5}, {"distance_Å": 1.2, "r²SCAN": 86.2, "LDA": 82.33, "PBE0": 85.8, "ωB97M-V": 86.11, "Hartree–Fock": 91.87, "MP2": 84.69, "CCSD(T)": 86.15, "ZBL": 88.84, "Kr–C": 76.46, "Molière": 101.7}, {"distance_Å": 1.3, "r²SCAN": 58.37, "LDA": 55.03, "PBE0": 58.06, "ωB97M-V": 58.28, "Hartree–Fock": 62.92, "MP2": 57.08, "CCSD(T)": 58.31, "ZBL": 61.33, "Kr–C": 50.99, "Molière": 66.5}, {"distance_Å": 1.4, "r²SCAN": 39.6, "LDA": 36.88, "PBE0": 39.21, "ωB97M-V": 39.39, "Hartree–Fock": 43.53, "MP2": 38.81, "CCSD(T)": 39.61, "ZBL": 43.02, "Kr–C": 34.27, "Molière": 43.75}, {"distance_Å": 1.5, "r²SCAN": 26.97, "LDA": 24.53, "PBE0": 26.63, "ωB97M-V": 26.72, "Hartree–Fock": 30.54, "MP2": 26.21, "CCSD(T)": 26.91, "ZBL": 30.63, "Kr–C": 23.18, "Molière": 28.93}, {"distance_Å": 1.6, "r²SCAN": 18.49, "LDA": 16.29, "PBE0": 18.17, "ωB97M-V": 18.19, "Hartree–Fock": 21.67, "MP2": 17.76, "CCSD(T)": 18.35, "ZBL": 22.09, "Kr–C": 15.77, "Molière": 19.22}, {"distance_Å": 1.8, "r²SCAN": 8.883, "LDA": 7.118, "PBE0": 8.626, "ωB97M-V": 8.477, "Hartree–Fock": 11.28, "MP2": 8.385, "CCSD(T)": 8.639, "ZBL": 11.91, "Kr–C": 7.387, "Molière": 8.577}, {"distance_Å": 2.0, "r²SCAN": 4.589, "LDA": 3.166, "PBE0": 4.373, "ωB97M-V": 4.073, "Hartree–Fock": 5.755, "MP2": 4.432, "CCSD(T)": 4.285, "ZBL": 6.68, "Kr–C": 3.508, "Molière": 3.876}, {"distance_Å": 2.2, "r²SCAN": 2.295, "LDA": 1.623, "PBE0": 2.275, "ωB97M-V": 2.157, "Hartree–Fock": 3.032, "MP2": 2.146, "CCSD(T)": 2.262, "ZBL": 3.864, "Kr–C": 1.683, "Molière": 1.769}, {"distance_Å": 2.4, "r²SCAN": 1.14, "LDA": 0.661, "PBE0": 1.151, "ωB97M-V": 1.15, "Hartree–Fock": 1.679, "MP2": 1.049, "CCSD(T)": 1.118, "ZBL": 2.289, "Kr–C": 0.815, "Molière": 0.814}, {"distance_Å": 2.6, "r²SCAN": 0.574, "LDA": 0.222, "PBE0": 0.603, "ωB97M-V": 0.599, "Hartree–Fock": 0.987, "MP2": 0.523, "CCSD(T)": 0.565, "ZBL": 1.381, "Kr–C": 0.397, "Molière": 0.377}, {"distance_Å": 2.8, "r²SCAN": 0.29, "LDA": 0.028, "PBE0": 0.326, "ωB97M-V": 0.327, "Hartree–Fock": 0.614, "MP2": 0.262, "CCSD(T)": 0.288, "ZBL": 0.845, "Kr–C": 0.195, "Molière": 0.176}, {"distance_Å": 3.0, "r²SCAN": 0.143, "LDA": -0.054, "PBE0": 0.18, "ωB97M-V": 0.19, "Hartree–Fock": 0.399, "MP2": 0.126, "CCSD(T)": 0.145, "ZBL": 0.523, "Kr–C": 0.096, "Molière": 0.082}, {"distance_Å": 3.25, "r²SCAN": 0.052, "LDA": -0.087, "PBE0": 0.086, "ωB97M-V": 0.105, "Hartree–Fock": 0.24, "MP2": 0.041, "CCSD(T)": 0.054, "ZBL": 0.29, "Kr–C": 0.04, "Molière": 0.032}, {"distance_Å": 3.5, "r²SCAN": 0.01, "LDA": -0.087, "PBE0": 0.04, "ωB97M-V": 0.063, "Hartree–Fock": 0.146, "MP2": 0.001, "CCSD(T)": 0.011, "ZBL": 0.162, "Kr–C": 0.017, "Molière": 0.013}], "closest_approach": {"about": "The turning point of a head-on collision with that energy in the centre-of-mass frame, by interpolating each method's energies.", "values": [{"energy_eV": 1, "distance_Å": {"r²SCAN": 2.438, "LDA": 2.313, "PBE0": 2.443, "ωB97M-V": 2.443, "Hartree–Fock": 2.595, "MP2": 2.414, "CCSD(T)": 2.432, "ZBL": 2.731, "Kr–C": 2.343, "Molière": 2.347}, "formulas'_errors_in_%_of_r²SCAN's_distance": {"ZBL": 12.0, "Kr–C": -3.9, "Molière": -3.7}, "of_the_methods_but_Hartree–Fock": {"spread_in_%_of_r²SCAN's_distance": 5.3, "against_ZBL": "all stop the atoms closer together"}}, {"energy_eV": 3, "distance_Å": {"r²SCAN": 2.123, "LDA": 2.015, "PBE0": 2.115, "ωB97M-V": 2.094, "Hartree–Fock": 2.203, "MP2": 2.109, "CCSD(T)": 2.112, "ZBL": 2.296, "Kr–C": 2.042, "Molière": 2.065}, "formulas'_errors_in_%_of_r²SCAN's_distance": {"ZBL": 8.1, "Kr–C": -3.8, "Molière": -2.7}, "of_the_methods_but_Hartree–Fock": {"spread_in_%_of_r²SCAN's_distance": 5.1, "against_ZBL": "all stop the atoms closer together"}}, {"energy_eV": 10, "distance_Å": {"r²SCAN": 1.766, "LDA": 1.717, "PBE0": 1.759, "ωB97M-V": 1.756, "Hartree–Fock": 1.836, "MP2": 1.75, "CCSD(T)": 1.76, "ZBL": 1.859, "Kr–C": 1.72, "Molière": 1.762}, "formulas'_errors_in_%_of_r²SCAN's_distance": {"ZBL": 5.3, "Kr–C": -2.6, "Molière": -0.3}, "of_the_methods_but_Hartree–Fock": {"spread_in_%_of_r²SCAN's_distance": 2.8, "against_ZBL": "all stop the atoms closer together"}}, {"energy_eV": 30, "distance_Å": {"r²SCAN": 1.472, "LDA": 1.451, "PBE0": 1.469, "ωB97M-V": 1.47, "Hartree–Fock": 1.505, "MP2": 1.466, "CCSD(T)": 1.472, "ZBL": 1.506, "Kr–C": 1.434, "Molière": 1.491}, "formulas'_errors_in_%_of_r²SCAN's_distance": {"ZBL": 2.3, "Kr–C": -2.6, "Molière": 1.3}, "of_the_methods_but_Hartree–Fock": {"spread_in_%_of_r²SCAN's_distance": 1.5, "against_ZBL": "all stop the atoms closer together"}}, {"energy_eV": 100, "distance_Å": {"r²SCAN": 1.163, "LDA": 1.153, "PBE0": 1.162, "ωB97M-V": 1.163, "Hartree–Fock": 1.178, "MP2": 1.159, "CCSD(T)": 1.163, "ZBL": 1.169, "Kr–C": 1.135, "Molière": 1.204}, "formulas'_errors_in_%_of_r²SCAN's_distance": {"ZBL": 0.5, "Kr–C": -2.4, "Molière": 3.5}, "of_the_methods_but_Hartree–Fock": {"spread_in_%_of_r²SCAN's_distance": 0.8, "against_ZBL": "all stop the atoms closer together"}}, {"energy_eV": 300, "distance_Å": {"r²SCAN": 0.9, "LDA": 0.896, "PBE0": 0.9, "ωB97M-V": 0.9, "Hartree–Fock": 0.905, "MP2": 0.9, "CCSD(T)": 0.901, "ZBL": 0.902, "Kr–C": 0.882, "Molière": 0.953}, "formulas'_errors_in_%_of_r²SCAN's_distance": {"ZBL": 0.1, "Kr–C": -2.0, "Molière": 5.8}, "of_the_methods_but_Hartree–Fock": {"spread_in_%_of_r²SCAN's_distance": 0.5, "against_ZBL": "all stop the atoms closer together"}}, {"energy_eV": 1000, "distance_Å": {"r²SCAN": 0.64, "LDA": 0.639, "PBE0": 0.64, "ωB97M-V": 0.64, "Hartree–Fock": 0.641, "MP2": 0.64, "CCSD(T)": 0.64, "ZBL": 0.65, "Kr–C": 0.638, "Molière": 0.695}, "formulas'_errors_in_%_of_r²SCAN's_distance": {"ZBL": 1.5, "Kr–C": -0.3, "Molière": 8.6}, "of_the_methods_but_Hartree–Fock": {"spread_in_%_of_r²SCAN's_distance": 0.2, "against_ZBL": "all stop the atoms closer together"}}, {"energy_eV": 3000, "distance_Å": {"r²SCAN": 0.4603, "LDA": 0.4596, "PBE0": 0.4602, "ωB97M-V": 0.4603, "Hartree–Fock": 0.461, "MP2": 0.4601, "CCSD(T)": 0.4602, "ZBL": 0.4587, "Kr–C": 0.4525, "Molière": 0.4841}, "formulas'_errors_in_%_of_r²SCAN's_distance": {"ZBL": -0.4, "Kr–C": -1.7, "Molière": 5.2}, "of_the_methods_but_Hartree–Fock": {"spread_in_%_of_r²SCAN's_distance": 0.2, "against_ZBL": "all stop the atoms farther apart"}}]}, "momentum_transfer_cross_section": {"about": "The classical scattering integral of 1 − cos θ over the impact area, at that energy in the centre-of-mass frame, by our own quadrature. A calculated curve counts only where it's positive, so the pair's attraction is left out. The nuclear stopping is the energy that the moving atom loses to one at rest, integrated over the impact area, and so is that area times half its loss in a head-on collision. It's for the elements' mean masses, and leaves out electronic stopping.", "values": [{"energy_eV": 100, "area_Å²": {"r²SCAN": 4.91, "LDA": 4.82, "PBE0": 4.9, "ωB97M-V": 4.91, "Hartree–Fock": 5.06, "MP2": 4.88, "CCSD(T)": 4.92, "ZBL": 5.0, "Kr–C": 4.67, "Molière": 5.18}, "formulas'_errors_in_%_of_r²SCAN's_area": {"ZBL": 1.7, "Kr–C": -4.9, "Molière": 5.5}, "nuclear_stopping": {"Kr on Mo": {"energy_in_the_laboratory_eV": 187, "eV_Å²": {"r²SCAN": 458.0, "ZBL": 466.0}}, "Mo on Kr": {"energy_in_the_laboratory_eV": 215, "eV_Å²": {"r²SCAN": 525.0, "ZBL": 534.0}}}}, {"energy_eV": 300, "area_Å²": {"r²SCAN": 3.05, "LDA": 3.02, "PBE0": 3.04, "ωB97M-V": 3.05, "Hartree–Fock": 3.09, "MP2": 3.04, "CCSD(T)": 3.05, "ZBL": 3.05, "Kr–C": 2.91, "Molière": 3.35}, "formulas'_errors_in_%_of_r²SCAN's_area": {"ZBL": 0.0, "Kr–C": -4.4, "Molière": 10.0}, "nuclear_stopping": {"Kr on Mo": {"energy_in_the_laboratory_eV": 562, "eV_Å²": {"r²SCAN": 852.0, "ZBL": 852.0}}, "Mo on Kr": {"energy_in_the_laboratory_eV": 644, "eV_Å²": {"r²SCAN": 975.0, "ZBL": 975.0}}}}, {"energy_eV": 1000, "area_Å²": {"r²SCAN": 1.61, "LDA": 1.6, "PBE0": 1.61, "ωB97M-V": 1.61, "Hartree–Fock": 1.62, "MP2": 1.61, "CCSD(T)": 1.61, "ZBL": 1.64, "Kr–C": 1.58, "Molière": 1.88}, "formulas'_errors_in_%_of_r²SCAN's_area": {"ZBL": 1.7, "Kr–C": -1.8, "Molière": 16.3}, "nuclear_stopping": {"Kr on Mo": {"energy_in_the_laboratory_eV": 1873, "eV_Å²": {"r²SCAN": 1500.0, "ZBL": 1530.0}}, "Mo on Kr": {"energy_in_the_laboratory_eV": 2145, "eV_Å²": {"r²SCAN": 1720.0, "ZBL": 1750.0}}}}, {"energy_eV": 3000, "area_Å²": {"r²SCAN": 0.842, "LDA": 0.839, "PBE0": 0.841, "ωB97M-V": 0.842, "Hartree–Fock": 0.843, "MP2": 0.842, "CCSD(T)": 0.842, "ZBL": 0.854, "Kr–C": 0.829, "Molière": 0.972}, "formulas'_errors_in_%_of_r²SCAN's_area": {"ZBL": 1.4, "Kr–C": -1.5, "Molière": 15.4}, "nuclear_stopping": {"Kr on Mo": {"energy_in_the_laboratory_eV": 5620, "eV_Å²": {"r²SCAN": 2350.0, "ZBL": 2390.0}}, "Mo on Kr": {"energy_in_the_laboratory_eV": 6435, "eV_Å²": {"r²SCAN": 2700.0, "ZBL": 2730.0}}}}]}, "electronic_states": {"about": "In r²SCAN. The screening is the energy as a share of the bare nuclei's repulsion. The spin is the excess of electrons with one spin over those with the other, or 2S. Where S² is well over S(S + 1), the determinant mixes several spin states, and its spin needn't be the true ground state's. Other methods' spins are given where their lowest configuration's differs. A dipole is positive if the second atom's end is. The next configuration's energy is over the lowest's, and is given only where one that was run lies within 1 eV. It has to differ in its numbers of σ, π, δ or φ electrons, or of doubly filled orbitals.", "values": [{"distance_Å": 0.3, "screening": 0.13, "electrons": "29 σ, 36 π, 12 δ, 1 φ", "spin": 2, "S²": 2.01, "highest_filled_level_eV": -4.37, "dipole_D": 0.67, "spin_in_other_methods": {"Hartree–Fock": 0}, "starts_tried": 10}, {"distance_Å": 0.35, "screening": 0.101, "electrons": "30 σ, 36 π, 12 δ", "spin": 0, "S²": 0.0, "highest_filled_level_eV": -4.57, "dipole_D": -2.15, "starts_tried": 6}, {"distance_Å": 0.4, "screening": 0.081, "electrons": "30 σ, 36 π, 12 δ", "spin": 0, "S²": 0.0, "highest_filled_level_eV": -4.94, "dipole_D": -1.84, "starts_tried": 8}, {"distance_Å": 0.45, "screening": 0.0664, "electrons": "30 σ, 36 π, 12 δ", "spin": 0, "S²": 0.0, "highest_filled_level_eV": -5.64, "dipole_D": 1.6, "starts_tried": 9}, {"distance_Å": 0.5, "screening": 0.0528, "electrons": "31 σ, 35 π, 12 δ", "spin": 2, "S²": 2.01, "highest_filled_level_eV": -4.47, "dipole_D": -0.85, "next_configuration_eV": 0.37, "starts_tried": 11}, {"distance_Å": 0.6, "screening": 0.0343, "electrons": "32 σ, 34 π, 12 δ", "spin": 2, "S²": 2.01, "highest_filled_level_eV": -4.76, "dipole_D": -1.9, "next_configuration_eV": 0.85, "starts_tried": 14}, {"distance_Å": 0.7, "screening": 0.0237, "electrons": "32 σ, 34 π, 12 δ", "spin": 2, "S²": 2.01, "highest_filled_level_eV": -4.68, "dipole_D": -2.18, "next_configuration_eV": 0.83, "starts_tried": 14}, {"distance_Å": 0.8, "screening": 0.0171, "electrons": "32 σ, 34 π, 12 δ", "spin": 2, "S²": 2.01, "highest_filled_level_eV": -4.4, "dipole_D": -2.17, "next_configuration_eV": 0.29, "starts_tried": 14}, {"distance_Å": 0.9, "screening": 0.0124, "electrons": "32 σ, 34 π, 12 δ", "spin": 2, "S²": 2.01, "highest_filled_level_eV": -4.38, "dipole_D": -1.31, "next_configuration_eV": 0.21, "starts_tried": 16}, {"distance_Å": 1.0, "screening": 0.009, "electrons": "32 σ, 34 π, 12 δ", "spin": 2, "S²": 2.04, "highest_filled_level_eV": -4.58, "dipole_D": -0.39, "next_configuration_eV": 0.68, "starts_tried": 17}, {"distance_Å": 1.1, "screening": 0.00654, "electrons": "33 σ, 33 π, 12 δ", "spin": 2, "S²": 2.01, "highest_filled_level_eV": -4.08, "dipole_D": -1.07, "spin_in_other_methods": {"Hartree–Fock": 4}, "next_configuration_eV": 0.29, "starts_tried": 22}, {"distance_Å": 1.2, "screening": 0.00475, "electrons": "34 σ, 32 π, 12 δ", "spin": 0, "S²": 0.0, "highest_filled_level_eV": -4.46, "dipole_D": -0.88, "spin_in_other_methods": {"Hartree–Fock": 4}, "next_configuration_eV": 0.47, "starts_tried": 19}, {"distance_Å": 1.3, "screening": 0.00349, "electrons": "34 σ, 33 π, 11 δ", "spin": 2, "S²": 2.01, "highest_filled_level_eV": -4.12, "dipole_D": -0.17, "spin_in_other_methods": {"LDA": 0, "ωB97M-V": 0, "Hartree–Fock": 4, "MP2": 0, "CCSD(T)": 0}, "next_configuration_eV": 0.17, "starts_tried": 18}, {"distance_Å": 1.4, "screening": 0.00255, "electrons": "34 σ, 34 π, 10 δ", "spin": 4, "S²": 6.02, "highest_filled_level_eV": -4.48, "dipole_D": 0.3, "next_configuration_eV": 0.35, "starts_tried": 18}, {"distance_Å": 1.5, "screening": 0.00186, "electrons": "34 σ, 34 π, 10 δ", "spin": 4, "S²": 6.02, "highest_filled_level_eV": -4.23, "dipole_D": 0.23, "next_configuration_eV": 0.82, "starts_tried": 17}, {"distance_Å": 1.6, "screening": 0.00136, "electrons": "34 σ, 34 π, 10 δ", "spin": 4, "S²": 6.03, "highest_filled_level_eV": -3.98, "dipole_D": 0.08, "starts_tried": 17}, {"distance_Å": 1.8, "screening": 0.000734, "electrons": "34 σ, 34 π, 10 δ", "spin": 4, "S²": 6.03, "highest_filled_level_eV": -3.55, "dipole_D": -0.35, "spin_in_other_methods": {"Hartree–Fock": 6}, "next_configuration_eV": 0.82, "starts_tried": 16}, {"distance_Å": 2.0, "screening": 0.000422, "electrons": "34 σ, 34 π, 10 δ", "spin": 4, "S²": 6.04, "highest_filled_level_eV": -3.29, "dipole_D": -0.85, "spin_in_other_methods": {"Hartree–Fock": 6}, "next_configuration_eV": 0.11, "starts_tried": 18}, {"distance_Å": 2.2, "screening": 0.000232, "electrons": "34 σ, 34 π, 10 δ", "spin": 6, "S²": 12.0, "highest_filled_level_eV": -3.1, "dipole_D": -3.8, "spin_in_other_methods": {"LDA": 4, "ωB97M-V": 4}, "next_configuration_eV": 0.49, "starts_tried": 17}, {"distance_Å": 2.4, "screening": 0.000126, "electrons": "34 σ, 34 π, 10 δ", "spin": 6, "S²": 12.0, "highest_filled_level_eV": -3.4, "dipole_D": -3.24, "next_configuration_eV": 0.92, "starts_tried": 17}, {"distance_Å": 2.6, "screening": 6.85e-05, "electrons": "34 σ, 34 π, 10 δ", "spin": 6, "S²": 12.0, "highest_filled_level_eV": -3.7, "dipole_D": -2.65, "starts_tried": 17}, {"distance_Å": 2.8, "screening": 3.72e-05, "electrons": "34 σ, 34 π, 10 δ", "spin": 6, "S²": 12.0, "highest_filled_level_eV": -3.98, "dipole_D": -2.09, "starts_tried": 17}, {"distance_Å": 3.0, "screening": 1.96e-05, "electrons": "34 σ, 34 π, 10 δ", "spin": 6, "S²": 12.0, "highest_filled_level_eV": -4.22, "dipole_D": -1.59, "starts_tried": 16}, {"distance_Å": 3.25, "screening": 7.73e-06, "electrons": "34 σ, 34 π, 10 δ", "spin": 6, "S²": 12.0, "highest_filled_level_eV": -4.45, "dipole_D": -1.08, "starts_tried": 16}, {"distance_Å": 3.5, "screening": 1.68e-06, "electrons": "34 σ, 34 π, 10 δ", "spin": 6, "S²": 12.0, "highest_filled_level_eV": -4.61, "dipole_D": -0.7, "starts_tried": 17}]}, "convergence_with_the_basis": [{"distance_Å": 0.45, "r²SCAN_eV": {"double_zeta": 3232.0, "triple_zeta": 3211.2, "quadruple_zeta": 3208.1}, "triple_over_quadruple_in_%": 0.1}, {"distance_Å": 0.9, "r²SCAN_eV": {"double_zeta": 301.7, "triple_zeta": 300.5, "quadruple_zeta": 299.2}, "triple_over_quadruple_in_%": 0.4}, {"distance_Å": 1.5, "r²SCAN_eV": {"double_zeta": 27.21, "triple_zeta": 26.97, "quadruple_zeta": 26.86}, "triple_over_quadruple_in_%": 0.4}, {"distance_Å": 2.2, "r²SCAN_eV": {"double_zeta": 2.306, "triple_zeta": 2.295, "quadruple_zeta": 2.282}, "triple_over_quadruple_in_%": 0.6}], "against_VASP": {"about": "How close VASP's PAW files can come. These are other runs than those above: r²SCAN without spin and with Fermi smearing of 0.3 eV, for the pair and its atoms, so that both codes treat spin and occupations alike. The values are free energies. VASP had its PBE-made files, a cubic box of 11 Å and the stated cutoff. Its error is against PySCF with all electrons, and includes those of its frozen cores, its overlapping spheres, its cutoff and its box, and that of PySCF's basis. The box's reached 3.5% in tests with Cs, at 3 eV. VASP's error is given as a percentage only where the all-electron repulsion is over 3 eV. A null is a run that didn't converge or finish, as VASP's may not where its spheres overlap far.", "values": [{"distance_Å": 1.0, "all_electrons_eV": 192.0, "VASP_eV": {"Kr and Mo at 400 eV": 128.2, "Kr and Mo_pv at 400 eV": 175.4, "Kr_GW and Mo_sv_GW at 900 eV": 177.6}, "error_in_%": {"Kr and Mo at 400 eV": -33.2, "Kr and Mo_pv at 400 eV": -8.7, "Kr_GW and Mo_sv_GW at 900 eV": -7.5}}, {"distance_Å": 1.1, "all_electrons_eV": 125.3, "VASP_eV": {"Kr and Mo at 400 eV": 97.3, "Kr and Mo_pv at 400 eV": 123.6, "Kr_GW and Mo_sv_GW at 900 eV": 118.9}, "error_in_%": {"Kr and Mo at 400 eV": -22.3, "Kr and Mo_pv at 400 eV": -1.4, "Kr_GW and Mo_sv_GW at 900 eV": -5.1}}, {"distance_Å": 1.2, "all_electrons_eV": 82.16, "VASP_eV": {"Kr and Mo at 400 eV": 72.95, "Kr and Mo_pv at 400 eV": 86.81, "Kr_GW and Mo_sv_GW at 900 eV": 79.4}, "error_in_%": {"Kr and Mo at 400 eV": -11.2, "Kr and Mo_pv at 400 eV": 5.7, "Kr_GW and Mo_sv_GW at 900 eV": -3.4}}, {"distance_Å": 1.3, "all_electrons_eV": 54.24, "VASP_eV": {"Kr and Mo at 400 eV": 52.87, "Kr and Mo_pv at 400 eV": 59.26, "Kr_GW and Mo_sv_GW at 900 eV": 52.89}, "error_in_%": {"Kr and Mo at 400 eV": -2.5, "Kr and Mo_pv at 400 eV": 9.3, "Kr_GW and Mo_sv_GW at 900 eV": -2.5}}, {"distance_Å": 1.4, "all_electrons_eV": 35.96, "VASP_eV": {"Kr and Mo at 400 eV": 37.19, "Kr and Mo_pv at 400 eV": 39.42, "Kr_GW and Mo_sv_GW at 900 eV": 35.34}, "error_in_%": {"Kr and Mo at 400 eV": 3.4, "Kr and Mo_pv at 400 eV": 9.6, "Kr_GW and Mo_sv_GW at 900 eV": -1.7}}, {"distance_Å": 1.5, "all_electrons_eV": 23.81, "VASP_eV": {"Kr and Mo at 400 eV": 25.44, "Kr and Mo_pv at 400 eV": 25.72, "Kr_GW and Mo_sv_GW at 900 eV": 23.6}, "error_in_%": {"Kr and Mo at 400 eV": 6.8, "Kr and Mo_pv at 400 eV": 8.0, "Kr_GW and Mo_sv_GW at 900 eV": -0.9}}, {"distance_Å": 1.6, "all_electrons_eV": 15.65, "VASP_eV": {"Kr and Mo at 400 eV": 16.95, "Kr and Mo_pv at 400 eV": 16.55, "Kr_GW and Mo_sv_GW at 900 eV": 15.63}, "error_in_%": {"Kr and Mo at 400 eV": 8.3, "Kr and Mo_pv at 400 eV": 5.8, "Kr_GW and Mo_sv_GW at 900 eV": -0.1}}, {"distance_Å": 1.8, "all_electrons_eV": 6.44, "VASP_eV": {"Kr and Mo at 400 eV": 6.993, "Kr and Mo_pv at 400 eV": 6.624, "Kr_GW and Mo_sv_GW at 900 eV": 6.483}, "error_in_%": {"Kr and Mo at 400 eV": 8.6, "Kr and Mo_pv at 400 eV": 2.9, "Kr_GW and Mo_sv_GW at 900 eV": 0.7}}, {"distance_Å": 2.0, "all_electrons_eV": 2.352, "VASP_eV": {"Kr and Mo at 400 eV": 2.546, "Kr and Mo_pv at 400 eV": 2.417, "Kr_GW and Mo_sv_GW at 900 eV": 2.36}}, {"distance_Å": 2.2, "all_electrons_eV": 0.656, "VASP_eV": {"Kr and Mo at 400 eV": 0.706, "Kr and Mo_pv at 400 eV": 0.687, "Kr_GW and Mo_sv_GW at 900 eV": 0.649}}]}, "notes_on_the_results": {"doubts": ["At 2 Å a coupled-cluster amplitude is over 0.25, so one determinant describes the pair poorly, and MP2 and CCSD(T) are less sure there."]}, "run_times": ["a free atom's levels in PySCF, in r²SCAN and then Hartree–Fock, to choose its frozen core, 2 runs (1 atoms): 3 to 10 s each on 16 vCPUs (AMD EPYC, Intel Xeon).", "all-electron runs of a free atom in PySCF: a search of its configurations in r²SCAN, and then LDA, PBE0, ωB97M-V, Hartree–Fock, MP2 and CCSD(T), 2 runs (1 atoms): 10 to 209 s each on 16 vCPUs (AMD EPYC).", "all-electron runs of the pair at each distance in PySCF: a search of its configurations in r²SCAN, and then LDA, PBE0, ωB97M-V, Hartree–Fock, MP2 and CCSD(T) (2 atoms): 3,861 s on 32 vCPUs (AMD EPYC).", "a search of the pair's configurations, in all-electron Hartree–Fock in PySCF (2 atoms): 1,708 s on 16 vCPUs (Intel Xeon).", "all-electron runs of a free atom in PySCF, from each high-spin filling of its s and d orbitals: r²SCAN, LDA, PBE0, ωB97M-V, Hartree–Fock, MP2 and CCSD(T) (1 atoms): 227 s on 16 vCPUs (AMD EPYC).", "all-electron r²SCAN single points without spin in PySCF, of the pair and its atoms (2 atoms): 121 s on 16 vCPUs (AMD EPYC)."]}